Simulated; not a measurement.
{"formula": "MnZn2Ga", "space_group": "P4/mmm", "property": "Bader charges", "method": {"name": "r²SCAN, with Bader's analysis of the density", "program": "our DFT code", "known_error": "In our tests on over 100 crystals, our DFT code's and VASP's mean charges of an element differed by 0.01 e in the median, and by about 0.3 e at most, in perchlorates, where our DFT code's match a calculation with all the electrons."}, "notes": ["A Bader charge is not an oxidation state: in a salt it's usually smaller, and in an alloy it also counts how the atoms share the space.", "Our own script averages the atoms' charges, and gives any maximum of the density on a bond between two like atoms of a non-metal or metalloid to those atoms.", "Electrons between the atoms, as in an electride, count as an atom's unless the density has a maximum there.", "The remaining notes are on the crystal's structure and ground state.", "r²SCAN can give a metal moments that are too large, or that the real one lacks, and can choose the wrong order."], "caution": "The crystal's structure or ground state is in some doubt; see the notes after the results.", "structure": {"cell": {"a": 3.781, "c": 3.911}, "sites": [["Mn", "1a", 0, 0, 0], ["Zn", "2e", 0, 0.5, 0.5], ["Ga", "1c", 0.5, 0.5, 0]], "relaxed_in": "r²SCAN", "starting_structure": "a calculated one from the Alexandria database"}, "values": {"mean_charges_e": {"Mn": 0.43, "Zn": -0.08, "Ga": -0.27}, "mean_basin_volumes_Å3": {"Mn": 12.6, "Zn": 13.8, "Ga": 15.7}}, "ground_state": {"method": "r²SCAN", "program": "our DFT code", "energy_above_hull_meV_per_atom": 0, "magnetic_order": "ferromagnetic", "kind_of_order_is_decided_in_this_method": false}, "notes_on_the_results": {"notes": ["The remaining notes are on the crystal's structure and ground state.", "The magnetic order is undecided, since the lowest states are too close to rank with confidence."]}, "run_times": {"this_property": ["Our DFT code, r²SCAN single point with Bader charges (4 atoms, 3,888 k-points, spin-polarised): 63 s on 4 vCPUs (AMD EPYC)."]}}